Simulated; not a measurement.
{"formula": "AlSnSbO6", "space_group": "P-31c", "property": "point defect", "of": {"defect": "Dy on Sn's site"}, "method": {"name": "HSE06 supercell at one k-point, with the atoms held where r²SCAN left them after a search in PBEsol, and corrected for its size, with the 4f electrons of Dy held in the core, as many as Dy³⁺ has", "program": "VASP 6.6.1, with our DFT code for the band gap and the permittivities, and pydefect 0.10.1 for the correction", "known_error": "This sort of defect wasn't checked systematically, but donors' levels deeper than 0.1 eV were 0.3 eV from measured ones on average, and anion vacancies' 0.5 eV; any level at which the 4f shell of Dy gains or loses an electron is missing, and so is any charge that needs one; it binds localised holes less deeply than our study in r²SCAN, by up to 2 eV in the widest gaps."}, "notes": ["Charges from +1 to −1 were calculated, in a supercell of 72 atoms whose images lie 10.0 Å apart. There, at one mean-value k-point, away from Γ, VASP relaxed eight defect structures with PBEsol, and then, with r²SCAN, the best at each charge that the defect held. A relaxation stops, often at its first step in the second functional, once it is predicted to gain under 4 meV more in the first or 8 meV in the second, and that gain is counted. One that runs out of steps may have up to 50 meV left. The size correction (after Kumagai and Oba) uses a static permittivity of 10.7 to 12.3 by axis.", "VASP then ran HSE06 on three of the defect's structures and on the perfect cell, with the atoms held. Those are the states that were stable in r²SCAN or might become so, and the hybrid hasn't tested any other charge. The valence-band top is the perfect cell's highest level, moved by r²SCAN's step from its k-point to the true top, and the gap of 3.6 eV is HSE06's by our DFT code. These values leave out spin–orbit coupling, which hardly changes the ground state's gap.", "The 4f electrons of Dy are held in the core, so any band edge, level or trapping that they would bring is left out.", "Only the nearest neighbours are listed, so longer bonds may be left out.", "The remaining notes are on the crystal's structure and ground state.", "The gap in r²SCAN is typically 20 to 30% too narrow, by our tests."], "caution": "Some of these results are doubtful; see the notes after them.", "structure": {"cell": {"a": 4.997, "c": 8.867}, "sites": [["Al", "2c", "1/3", "2/3", 0.25], ["Sn", "2b", 0, 0, 0], ["Sb", "2d", "2/3", "1/3", 0.25], ["O", "12i", 0.0113, 0.3521, 0.1323]], "relaxed_in": "r²SCAN", "starting_structure": "a calculated one from the Alexandria database"}, "values": {"host_band_gap_eV": 3.56, "stable_charges": [0, -1], "further_charges_may_be_stable": true, "transition_levels": [{"charges": "0/-1", "above_valence_band_eV": 0.72, "below_conduction_band_eV": 2.84}]}, "ground_state": {"method": "r²SCAN", "program": "our DFT code", "energy_above_hull_meV_per_atom": 42, "magnetic_order": "none"}, "notes_on_the_results": {"notes": ["As the Fermi level rises through the gap, the defect's charge goes from 0 to −1. (0/−1) lies 0.72 eV above the valence-band top and 2.84 eV below the conduction-band bottom. No positive state was found to be stable in the gap (but no starting structure put a second hole into the first one's distortion).", "Counting from the valence-band top, the study from r²SCAN's energies, in the same gap, has (0/−1) at 1.18 eV. That study's energy at a charge of 0 isn't plain r²SCAN's, whose self-interaction tends to spread a carrier. The trapped hole's energy is taken from its orbital, as calculated in the same structure without that carrier.", "At a charge of −1, it has 6 O at 2.22 Å, where Sn had 6 O at 2.09 Å. At a charge of 0, with one unpaired electron and 63% of the atoms' spin on one O, it has 6 O at 2.13 to 2.35 Å, where Sn had 6 O at 2.09 Å.", "With self-interaction taken out, the study in r²SCAN traps a hole 1.18 eV from the valence-band top, at a charge of 0. Methods can differ by half an eV or more on such a carrier, even on one structure.", "HSE06 often makes so wide a gap too narrow, by a few tenths of an eV or, in the widest, by over 2 eV, so levels may lie further from one edge or both than is given, and one just inside the true gap may be missed."]}, "run_times": {"this_property": ["Our DFT code, r²SCAN single point (18 atoms, 75 k-points): 11 s on 4 vCPUs (Intel Xeon).", "Our DFT code, HSE06 single point with band energies (18 atoms, 75 k-points, bands at 1 k-point): 76 s on 16 vCPUs (Intel Xeon).", "Our DFT code, r²SCAN single point with band energies (18 atoms, 144 k-points, bands at 4 k-points): 13 s on 4 vCPUs (Intel Xeon).", "Our DFT code, r²SCAN DFPT Γ-point phonons, permittivity and Born charges with their ground state (18 atoms, 75 k-points, further k-points of its own for the field's response): 55 s on 16 vCPUs (Intel Xeon).", "pydefect, finite-size charge corrections, 13 runs: 1 to 3 s each on 4 vCPUs, summing to 26 s.", "Its runs, timed or not, include those on the perfect crystal, and the semilocal search for the defect's structures."]}}